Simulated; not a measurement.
{"material": "amorphous Pr₀.₇Ga₀.₃O₁.₅ on GaN", "family": "amorphous insulators on GaN and silicon carbide", "design": {"channel": "GaN", "host": "Pr", "guest": "Ga", "share": 0.3, "nitrogen": 0}, "what": "one periodic stack of amorphous Pr₀.₇Ga₀.₃O₁.₅ and GaN(0001), with two interfaces", "formula": "Ga132Pr28H18N120O69", "method": "Quenched from the melt with the learned potential PET-MAD, and partly relaxed in r²SCAN (our DFT code) with the channel's inner planes held. The barriers use this stack's line-up, HSE06 edges for the channel, and dielectric-dependent PBE0 edges for the vibrating glass. The channel is two mirrored halves, whose backs are capped with hydrogen and face each other across a gap.", "check_against_measurements": {"summary": "Barriers for holes were compared with 18 photoemission values from three groups, mostly of simple oxides on GaN. A change of insulator within one group's values was 0.63 eV off, against 1.03 eV for predicting no change, but among the metal oxides alone it was hardly better than predicting no change. Barriers for electrons failed the same check (1.6 eV off, no better than no change), and oxynitrides, the interface's own dipole and the other properties are unchecked.", "properties": {"barrier for holes": {"bar": "missed, with an error in a change of 0.63 eV, where 0.5 was allowed and predicting no change gives 1.03", "least_change_taken_as_resolved": "0.65 eV"}}, "failed": {"barrier for electrons": "an error in a change of 1.63 eV, against a bar of 0.50 and 1.60 for predicting no change"}}, "known_limit": "Against 12 measured cases on GaN and SiC, ten of this method's conduction edges were within about 0.8 eV, as often high as low. MgO's was about 3 eV too low, and that of an oxide of Al and Ti 1.5 eV too high. So a change in the barrier for electrons between insulators was no better than predicting none. Where our DFT code holds a lanthanide's 4f shell in the core, it uses pslibrary's PAW files with an added f projector. That projector was set by agreement with VASP, so a repeat in VASP isn't wholly independent.", "caveats": ["The learned potential treated Pr as La. DFT has Pr with its 4f shell in the core, so the edges leave out any 4f levels.", "By our own rule, a cell is partly crystallised if its cations' strongest Bragg peak is over half a perfect crystal's. Glassy ones have 0.15 to 0.4 of it, and some lie between.", "The hybrid's gaps of these glasses can miss those of real films by about 2 eV either way. Silica's is 9.9 eV against a measured 8.9 (Afanas'ev and Stesmans, 2000), and MgO's barriers on GaN are 2.3 eV for holes and 0.1 for electrons, against a measured 1.2 and 2.8 (Supardan and colleagues, 2019)."], "quench_ps": 13.8, "partly_crystallised": false, "strongest_bragg_peak_of_the_cations": 0.229, "barriers_ev": {"electrons": 1.596, "holes": 0.404}, "r2scan_gap_at_one_k_point_ev": 2.032, "largest_force_left_ev_angstrom": 0.03, "structure_from_learned_potential": {"lattice_angstrom": [[9.567, 5.524, 0.0], [-9.567, 5.524, 0.0], [0.0, 0.0, 46.37]], "sites_fractional": [["Ga", 0.0014, 0.4966, 0.6071], ["Ga", 0.1583, 0.8154, 0.6045], ["Ga", 0.0055, 0.0006, 0.6054], ["Ga", 0.1801, 0.3428, 0.6064], ["Ga", 0.3413, 0.6731, 0.6045], ["Ga", 0.3307, 0.1611, 0.6048], ["Ga", 0.4986, 0.4959, 0.5933], ["Ga", 0.6665, 0.8355, 0.6035], ["Ga", 0.5004, 0.0014, 0.6032], ["Ga", 0.6703, 0.3366, 0.6059], ["Ga", 0.8332, 0.6667, 0.6074], ["Ga", 0.8362, 0.1626, 0.6047], ["N", 0.168, 0.6562, 0.5903], ["N", 0.3263, 0.992, 0.5914], ["N", 0.1694, 0.1698, 0.592], ["N", 0.3369, 0.5056, 0.5888], ["N", 0.5049, 0.8392, 0.5896], ["N", 0.4995, 0.3277, 0.5904], ["N", 0.6667, 0.6665, 0.5906], ["N", 0.8374, 0.9978, 0.591], ["N", 0.672, 0.1707, 0.5916], ["N", 0.8367, 0.502, 0.5926], ["N", 0.9977, 0.831, 0.5917], ["N", 0.0053, 0.3307, 0.5926], ["Ga", 0.1663, 0.6649, 0.5488], ["Ga", 0.3317, 0.998, 0.5491], ["Ga", 0.1665, 0.1672, 0.5494], ["Ga", 0.3304, 0.5007, 0.5471], ["Ga", 0.5003, 0.8338, 0.5482], ["Ga", 0.5001, 0.3293, 0.5476], ["Ga", 0.6702, 0.6699, 0.5478], ["Ga", 0.8345, 0.0004, 0.5489], ["Ga", 0.668, 0.1672, 0.5492], ["Ga", 0.8346, 0.5007, 0.5499], ["Ga", 0.9997, 0.8332, 0.5495], ["Ga", 0.0008, 0.3335, 0.5499], ["N", 0.0, 0.5, 0.5353], ["N", 0.1667, 0.8333, 0.5353], ["N", 0.0, 0.0, 0.5353], ["N", 0.1667, 0.3333, 0.5353], ["N", 0.3333, 0.6667, 0.5353], ["N", 0.3333, 0.1667, 0.5353], ["N", 0.5, 0.5, 0.5353], ["N", 0.6667, 0.8333, 0.5353], ["N", 0.5, 0.0, 0.5353], ["N", 0.6667, 0.3333, 0.5353], ["N", 0.8333, 0.6667, 0.5353], ["N", 0.8333, 0.1667, 0.5353], ["Ga", 0.0, 0.5, 0.4931], ["Ga", 0.1667, 0.8333, 0.4931], ["Ga", 0.0, 0.0, 0.4931], ["Ga", 0.1667, 0.3333, 0.4931], ["Ga", 0.3333, 0.6667, 0.4931], ["Ga", 0.3333, 0.1667, 0.4931], ["Ga", 0.5, 0.5, 0.4931], ["Ga", 0.6667, 0.8333, 0.4931], ["Ga", 0.5, 0.0, 0.4931], ["Ga", 0.6667, 0.3333, 0.4931], ["Ga", 0.8333, 0.6667, 0.4931], ["Ga", 0.8333, 0.1667, 0.4931], ["N", 0.1667, 0.6667, 0.4793], ["N", 0.3333, 1.0, 0.4793], ["N", 0.1667, 0.1667, 0.4793], ["N", 0.3333, 0.5, 0.4793], ["N", 0.5, 0.8333, 0.4793], ["N", 0.5, 0.3333, 0.4793], ["N", 0.6667, 0.6667, 0.4793], ["N", 0.8333, 1.0, 0.4793], ["N", 0.6667, 0.1667, 0.4793], ["N", 0.8333, 0.5, 0.4793], ["N", 0.0, 0.8333, 0.4793], ["N", 1.0, 0.3333, 0.4793], ["Ga", 0.1667, 0.6667, 0.437], ["Ga", 0.3333, 1.0, 0.437], ["Ga", 0.1667, 0.1667, 0.437], ["Ga", 0.3333, 0.5, 0.437], ["Ga", 0.5, 0.8333, 0.437], ["Ga", 0.5, 0.3333, 0.437], ["Ga", 0.6667, 0.6667, 0.437], ["Ga", 0.8333, 1.0, 0.437], ["Ga", 0.6667, 0.1667, 0.437], ["Ga", 0.8333, 0.5, 0.437], ["Ga", 0.0, 0.8333, 0.437], ["Ga", 1.0, 0.3333, 0.437], ["N", 0.0, 0.5, 0.4232], ["N", 0.1667, 0.8333, 0.4232], ["N", 0.0, 0.0, 0.4232], ["N", 0.1667, 0.3333, 0.4232], ["N", 0.3333, 0.6667, 0.4232], ["N", 0.3333, 0.1667, 0.4232], ["N", 0.5, 0.5, 0.4232], ["N", 0.6667, 0.8333, 0.4232], ["N", 0.5, 0.0, 0.4232], ["N", 0.6667, 0.3333, 0.4232], ["N", 0.8333, 0.6667, 0.4232], ["N", 0.8333, 0.1667, 0.4232], ["Ga", 0.0, 0.5, 0.381], ["Ga", 0.1667, 0.8333, 0.381], ["Ga", 0.0, 0.0, 0.381], ["Ga", 0.1667, 0.3333, 0.381], ["Ga", 0.3333, 0.6667, 0.381], ["Ga", 0.3333, 0.1667, 0.381], ["Ga", 0.5, 0.5, 0.381], ["Ga", 0.6667, 0.8333, 0.381], ["Ga", 0.5, 0.0, 0.381], ["Ga", 0.6667, 0.3333, 0.381], ["Ga", 0.8333, 0.6667, 0.381], ["Ga", 0.8333, 0.1667, 0.381], ["N", 0.1667, 0.6667, 0.3672], ["N", 0.3333, 1.0, 0.3672], ["N", 0.1667, 0.1667, 0.3672], ["N", 0.3333, 0.5, 0.3672], ["N", 0.5, 0.8333, 0.3672], ["N", 0.5, 0.3333, 0.3672], ["N", 0.6667, 0.6667, 0.3672], ["N", 0.8333, 1.0, 0.3672], ["N", 0.6667, 0.1667, 0.3672], ["N", 0.8333, 0.5, 0.3672], ["N", 0.0, 0.8333, 0.3672], ["N", 1.0, 0.3333, 0.3672], ["H", 0.3333, 1.0, 0.3452], ["H", 0.1667, 0.1667, 0.3452], ["H", 0.3333, 0.5, 0.3452], ["H", 0.5, 0.8333, 0.3452], ["H", 0.6667, 0.6667, 0.3452], ["H", 0.6667, 0.1667, 0.3452], ["H", 0.8333, 0.5, 0.3452], ["H", 0.0, 0.8333, 0.3452], ["H", 1.0, 0.3333, 0.3452], ["Ga", 0.0011, 0.5063, 0.9971], ["Ga", 0.1653, 0.8318, 0.9996], ["Ga", 0.0013, 0.9975, 0.9991], ["Ga", 0.1647, 0.3354, 0.009], ["Ga", 0.326, 0.6617, 0.0001], ["Ga", 0.338, 0.1706, 0.0107], ["Ga", 0.4897, 0.4895, 0.9989], ["Ga", 0.6602, 0.8319, 0.9995], ["Ga", 0.4987, 0.0047, 0.0005], ["Ga", 0.6744, 0.3345, 0.9996], ["Ga", 0.8295, 0.6673, 0.9984], ["Ga", 0.8393, 0.1678, 0.9985], ["N", 0.1646, 0.6672, 0.0142], ["N", 0.3304, 0.9996, 0.0153], ["N", 0.1669, 0.1677, 0.0147], ["N", 0.3333, 0.4998, 0.0155], ["N", 0.4933, 0.8336, 0.0133], ["N", 0.5074, 0.3346, 0.0152], ["N", 0.6578, 0.6615, 0.0122], ["N", 0.8341, 0.998, 0.013], ["N", 0.6712, 0.166, 0.0132], ["N", 0.8345, 0.5032, 0.0133], ["N", 0.9981, 0.8318, 0.0136], ["N", 0.9994, 0.3384, 0.0142], ["Ga", 0.1657, 0.6661, 0.0558], ["Ga", 0.3327, 0.9964, 0.0576], ["Ga", 0.1642, 0.1647, 0.0583], ["Ga", 0.336, 0.5027, 0.0574], ["Ga", 0.4993, 0.8332, 0.0557], ["Ga", 0.5046, 0.3369, 0.0574], ["Ga", 0.6665, 0.6666, 0.0551], ["Ga", 0.833, 0.9996, 0.0554], ["Ga", 0.6674, 0.1667, 0.0557], ["Ga", 0.8345, 0.5015, 0.0553], ["Ga", 0.9994, 0.8322, 0.0556], ["Ga", 0.9969, 0.3345, 0.0567], ["N", 0.0, 0.5, 0.0698], ["N", 0.1667, 0.8333, 0.0698], ["N", 0.0, 0.0, 0.0698], ["N", 0.1667, 0.3333, 0.0698], ["N", 0.3333, 0.6667, 0.0698], ["N", 0.3333, 0.1667, 0.0698], ["N", 0.5, 0.5, 0.0698], ["N", 0.6667, 0.8333, 0.0698], ["N", 0.5, 0.0, 0.0698], ["N", 0.6667, 0.3333, 0.0698], ["N", 0.8333, 0.6667, 0.0698], ["N", 0.8333, 0.1667, 0.0698], ["Ga", 0.0, 0.5, 0.112], ["Ga", 0.1667, 0.8333, 0.112], ["Ga", 0.0, 0.0, 0.112], ["Ga", 0.1667, 0.3333, 0.112], ["Ga", 0.3333, 0.6667, 0.112], ["Ga", 0.3333, 0.1667, 0.112], ["Ga", 0.5, 0.5, 0.112], ["Ga", 0.6667, 0.8333, 0.112], ["Ga", 0.5, 0.0, 0.112], ["Ga", 0.6667, 0.3333, 0.112], ["Ga", 0.8333, 0.6667, 0.112], ["Ga", 0.8333, 0.1667, 0.112], ["N", 0.1667, 0.6667, 0.1258], ["N", 0.3333, 1.0, 0.1258], ["N", 0.1667, 0.1667, 0.1258], ["N", 0.3333, 0.5, 0.1258], ["N", 0.5, 0.8333, 0.1258], ["N", 0.5, 0.3333, 0.1258], ["N", 0.6667, 0.6667, 0.1258], ["N", 0.8333, 1.0, 0.1258], ["N", 0.6667, 0.1667, 0.1258], ["N", 0.8333, 0.5, 0.1258], ["N", 0.0, 0.8333, 0.1258], ["N", 1.0, 0.3333, 0.1258], ["Ga", 0.1667, 0.6667, 0.168], ["Ga", 0.3333, 1.0, 0.168], ["Ga", 0.1667, 0.1667, 0.168], ["Ga", 0.3333, 0.5, 0.168], ["Ga", 0.5, 0.8333, 0.168], ["Ga", 0.5, 0.3333, 0.168], ["Ga", 0.6667, 0.6667, 0.168], ["Ga", 0.8333, 1.0, 0.168], ["Ga", 0.6667, 0.1667, 0.168], ["Ga", 0.8333, 0.5, 0.168], ["Ga", 0.0, 0.8333, 0.168], ["Ga", 1.0, 0.3333, 0.168], ["N", 0.0, 0.5, 0.1818], ["N", 0.1667, 0.8333, 0.1818], ["N", 0.0, 0.0, 0.1818], ["N", 0.1667, 0.3333, 0.1818], ["N", 0.3333, 0.6667, 0.1818], ["N", 0.3333, 0.1667, 0.1818], ["N", 0.5, 0.5, 0.1818], ["N", 0.6667, 0.8333, 0.1818], ["N", 0.5, 0.0, 0.1818], ["N", 0.6667, 0.3333, 0.1818], ["N", 0.8333, 0.6667, 0.1818], ["N", 0.8333, 0.1667, 0.1818], ["Ga", 0.0, 0.5, 0.224], ["Ga", 0.1667, 0.8333, 0.224], ["Ga", 0.0, 0.0, 0.224], ["Ga", 0.1667, 0.3333, 0.224], ["Ga", 0.3333, 0.6667, 0.224], ["Ga", 0.3333, 0.1667, 0.224], ["Ga", 0.5, 0.5, 0.224], ["Ga", 0.6667, 0.8333, 0.224], ["Ga", 0.5, 0.0, 0.224], ["Ga", 0.6667, 0.3333, 0.224], ["Ga", 0.8333, 0.6667, 0.224], ["Ga", 0.8333, 0.1667, 0.224], ["N", 0.1667, 0.6667, 0.2378], ["N", 0.3333, 1.0, 0.2378], ["N", 0.1667, 0.1667, 0.2378], ["N", 0.3333, 0.5, 0.2378], ["N", 0.5, 0.8333, 0.2378], ["N", 0.5, 0.3333, 0.2378], ["N", 0.6667, 0.6667, 0.2378], ["N", 0.8333, 1.0, 0.2378], ["N", 0.6667, 0.1667, 0.2378], ["N", 0.8333, 0.5, 0.2378], ["N", 0.0, 0.8333, 0.2378], ["N", 1.0, 0.3333, 0.2378], ["H", 0.3333, 1.0, 0.2598], ["H", 0.1667, 0.1667, 0.2598], ["H", 0.3333, 0.5, 0.2598], ["H", 0.5, 0.8333, 0.2598], ["H", 0.6667, 0.6667, 0.2598], ["H", 0.6667, 0.1667, 0.2598], ["H", 0.8333, 0.5, 0.2598], ["H", 0.0, 0.8333, 0.2598], ["H", 1.0, 0.3333, 0.2598], ["O", 0.5984, 0.8879, 0.829], ["O", 0.6755, 0.1129, 0.916], ["Pr", 0.5349, 0.9138, 0.6819], ["O", 0.2712, 0.7888, 0.7021], ["Pr", 0.1007, 0.1215, 0.8034], ["O", 0.8949, 0.8028, 0.7796], ["O", 0.4704, 0.0269, 0.9617], ["O", 0.4982, 0.0214, 0.6421], ["O", 0.1629, 0.4135, 0.8014], ["O", 0.8278, 0.5303, 0.8015], ["O", 0.8895, 0.0132, 0.8304], ["Pr", 0.6509, 0.2671, 0.8024], ["O", 0.0434, 0.6438, 0.8523], ["O", 0.8223, 0.6754, 0.9589], ["Pr", 0.272, 0.4403, 0.9288], ["Pr", 0.4118, 0.4584, 0.81], ["O", 0.4104, 0.686, 0.7823], ["Pr", 0.6935, 0.086, 0.8658], ["O", 0.6455, 0.3411, 0.6455], ["Pr", 0.6293, 0.5007, 0.9306], ["O", 0.4637, 0.6727, 0.6937], ["O", 0.1649, 0.8712, 0.7551], ["Ga", 0.2457, 0.3037, 0.7465], ["O", 0.6463, 0.5347, 0.703], ["O", 0.0946, 0.5995, 0.7631], ["O", 0.3791, 0.6966, 0.6426], ["Ga", 0.8416, 0.9661, 0.6606], ["O", 0.2626, 0.48, 0.7421], ["O", 0.2747, 0.7605, 0.8206], ["Ga", 0.2227, 0.554, 0.7751], ["O", 0.7929, 0.9286, 0.698], ["Ga", 0.7463, 0.6286, 0.7895], ["Pr", 0.5341, 0.7065, 0.7401], ["Ga", 0.9002, 0.2824, 0.6685], ["O", 0.8311, 0.5014, 0.9066], ["O", 0.3665, 0.5571, 0.8494], ["Pr", 0.3782, 0.0698, 0.741], ["Pr", 0.4524, 0.8205, 0.9352], ["O", 0.4825, 0.2304, 0.917], ["Pr", 0.2889, 0.8842, 0.863], ["O", 0.0044, 0.52, 0.9581], ["Pr", 0.1305, 0.4855, 0.85], ["O", 0.4841, 0.098, 0.8517], ["O", 0.473, 0.8546, 0.8858], ["Pr", 0.2591, 0.0817, 0.9395], ["O", 0.3099, 0.6254, 0.9616], ["O", 0.1352, 0.9521, 0.8316], ["O", 0.4428, 0.0857, 0.6932], ["Ga", 0.7442, 0.8754, 0.8103], ["O", 0.5848, 0.285, 0.7513], ["O", 0.6865, 0.3358, 0.9599], ["O", 0.789, 0.2865, 0.6964], ["Pr", 0.9554, 0.9197, 0.7338], ["Pr", 0.4162, 0.2613, 0.8689], ["Ga", 0.6563, 0.0262, 0.7625], ["O", 0.2314, 0.2515, 0.8395], ["O", 0.798, 0.3138, 0.8462], ["Pr", 0.5721, 0.7032, 0.8715], ["O", 0.3148, 0.2471, 0.7764], ["O", 0.2229, 0.2158, 0.9059], ["O", 0.0294, 0.5394, 0.7087], ["Pr", 0.5594, 0.5955, 0.6616], ["O", 0.6459, 0.8533, 0.9607], ["O", 0.1821, 0.8481, 0.9606], ["Pr", 0.208, 0.5691, 0.6761], ["O", 0.4289, 0.4125, 0.9628], ["Pr", 0.9029, 0.3421, 0.9234], ["O", 0.0138, 0.0073, 0.6464], ["Pr", 0.0062, 0.7077, 0.9294], ["O", 0.3766, 0.3291, 0.7176], ["O", 0.5015, 0.0063, 0.7847], ["O", 0.782, 0.6471, 0.6453], ["Pr", 0.0673, 0.7496, 0.8015], ["Ga", 0.4474, 0.8416, 0.8054], ["Pr", 0.844, 0.5324, 0.681], ["O", 0.5942, 0.5487, 0.7641], ["O", 0.2544, 0.3936, 0.6433], ["Ga", 0.5598, 0.4163, 0.7339], ["O", 0.8371, 0.8302, 0.8953], ["Ga", 0.5855, 0.1757, 0.9385], ["O", 0.9766, 0.4481, 0.6465], ["Pr", 0.2027, 0.2257, 0.6786], ["O", 0.8327, 0.1273, 0.6452], ["O", 0.7143, 0.898, 0.7714], ["Pr", 0.8441, 0.9858, 0.9338], ["Pr", 0.7973, 0.5211, 0.8569], ["O", 0.9054, 0.1316, 0.8921], ["O", 0.6735, 0.8354, 0.6436], ["O", 0.1215, 0.4717, 0.8994], ["Pr", 0.1869, 0.9085, 0.674], ["O", 0.5898, 0.4926, 0.881], ["O", 0.4806, 0.6222, 0.9165], ["Pr", 0.0301, 0.0227, 0.8734], ["O", 0.6767, 0.6859, 0.8203], ["O", 0.7891, 0.2022, 0.7703], ["Ga", 0.1154, 0.7151, 0.7294], ["O", 0.5525, 0.937, 0.7308], ["O", 0.9909, 0.7563, 0.7062], ["Ga", 0.5045, 0.1778, 0.6594], ["O", 0.1647, 0.0461, 0.7094], ["O", 0.0567, 0.1746, 0.7484], ["O", 0.5523, 0.3752, 0.8265], ["O", 0.1066, 0.7393, 0.6409], ["O", 0.3352, 0.1593, 0.6449], ["O", 0.8881, 0.1902, 0.9607], ["Pr", 0.9551, 0.3331, 0.7364], ["O", 0.0387, 0.0203, 0.9604], ["O", 0.1696, 0.9272, 0.9009], ["O", 0.0539, 0.3077, 0.6898]]}, "structure_after_r2scan": {"lattice_angstrom": [[9.567, 5.524, 0.0], [-9.567, 5.524, 0.0], [0.0, 0.0, 46.37]], "sites_fractional": [["Ga", 0.004, 0.4966, 0.6078], ["Ga", 0.153, 0.8155, 0.6045], ["Ga", 0.0052, 0.0013, 0.6053], ["Ga", 0.1879, 0.3457, 0.6078], ["Ga", 0.3378, 0.6779, 0.6069], ["Ga", 0.3323, 0.159, 0.6055], ["Ga", 0.4974, 0.4974, 0.5953], ["Ga", 0.6661, 0.8312, 0.6044], ["Ga", 0.5025, 0.0008, 0.6028], ["Ga", 0.6707, 0.3373, 0.6062], ["Ga", 0.8382, 0.6679, 0.6084], ["Ga", 0.8362, 0.1611, 0.6056], ["N", 0.1663, 0.6578, 0.5906], ["N", 0.3267, 0.9904, 0.5914], ["N", 0.1722, 0.1711, 0.5926], ["N", 0.3373, 0.5108, 0.5897], ["N", 0.5044, 0.836, 0.5903], ["N", 0.499, 0.3285, 0.591], ["N", 0.6681, 0.6649, 0.5908], ["N", 0.8356, 0.9966, 0.5912], ["N", 0.674, 0.1723, 0.5914], ["N", 0.8383, 0.5012, 0.5929], ["N", 0.9957, 0.8332, 0.5907], ["N", 0.0084, 0.3295, 0.5935], ["Ga", 0.1663, 0.6649, 0.5493], ["Ga", 0.3315, 0.9977, 0.5494], ["Ga", 0.167, 0.1676, 0.5499], ["Ga", 0.3306, 0.5016, 0.548], ["Ga", 0.5, 0.8329, 0.5489], ["Ga", 0.5, 0.3301, 0.5482], ["Ga", 0.6699, 0.6692, 0.5485], ["Ga", 0.834, 1.0, 0.5493], ["Ga", 0.6686, 0.168, 0.5494], ["Ga", 0.835, 0.5009, 0.5504], ["Ga", 0.999, 0.8332, 0.5493], ["Ga", 0.0015, 0.3333, 0.5506], ["N", 0.0, 0.5, 0.5353], ["N", 0.1667, 0.8333, 0.5353], ["N", 0.0, 0.0, 0.5353], ["N", 0.1667, 0.3333, 0.5353], ["N", 0.3333, 0.6667, 0.5353], ["N", 0.3333, 0.1667, 0.5353], ["N", 0.5, 0.5, 0.5353], ["N", 0.6667, 0.8333, 0.5353], ["N", 0.5, 0.0, 0.5353], ["N", 0.6667, 0.3333, 0.5353], ["N", 0.8333, 0.6667, 0.5353], ["N", 0.8333, 0.1667, 0.5353], ["Ga", 0.0, 0.5, 0.4931], ["Ga", 0.1667, 0.8333, 0.4931], ["Ga", 0.0, 0.0, 0.4931], ["Ga", 0.1667, 0.3333, 0.4931], ["Ga", 0.3333, 0.6667, 0.4931], ["Ga", 0.3333, 0.1667, 0.4931], ["Ga", 0.5, 0.5, 0.4931], ["Ga", 0.6667, 0.8333, 0.4931], ["Ga", 0.5, 0.0, 0.4931], ["Ga", 0.6667, 0.3333, 0.4931], ["Ga", 0.8333, 0.6667, 0.4931], ["Ga", 0.8333, 0.1667, 0.4931], ["N", 0.1667, 0.6667, 0.4793], ["N", 0.3333, 1.0, 0.4793], ["N", 0.1667, 0.1667, 0.4793], ["N", 0.3333, 0.5, 0.4793], ["N", 0.5, 0.8333, 0.4793], ["N", 0.5, 0.3333, 0.4793], ["N", 0.6667, 0.6667, 0.4793], ["N", 0.8333, 1.0, 0.4793], ["N", 0.6667, 0.1667, 0.4793], ["N", 0.8333, 0.5, 0.4793], ["N", 0.0, 0.8333, 0.4793], ["N", 1.0, 0.3333, 0.4793], ["Ga", 0.1667, 0.6667, 0.437], ["Ga", 0.3333, 1.0, 0.437], ["Ga", 0.1667, 0.1667, 0.437], ["Ga", 0.3333, 0.5, 0.437], ["Ga", 0.5, 0.8333, 0.437], ["Ga", 0.5, 0.3333, 0.437], ["Ga", 0.6667, 0.6667, 0.437], ["Ga", 0.8333, 1.0, 0.437], ["Ga", 0.6667, 0.1667, 0.437], ["Ga", 0.8333, 0.5, 0.437], ["Ga", 0.0, 0.8333, 0.437], ["Ga", 1.0, 0.3333, 0.437], ["N", 0.0, 0.5, 0.4232], ["N", 0.1667, 0.8333, 0.4232], ["N", 0.0, 0.0, 0.4232], ["N", 0.1667, 0.3333, 0.4232], ["N", 0.3333, 0.6667, 0.4232], ["N", 0.3333, 0.1667, 0.4232], ["N", 0.5, 0.5, 0.4232], ["N", 0.6667, 0.8333, 0.4232], ["N", 0.5, 0.0, 0.4232], ["N", 0.6667, 0.3333, 0.4232], ["N", 0.8333, 0.6667, 0.4232], ["N", 0.8333, 0.1667, 0.4232], ["Ga", 0.0, 0.5, 0.381], ["Ga", 0.1667, 0.8333, 0.381], ["Ga", 0.0, 0.0, 0.381], ["Ga", 0.1667, 0.3333, 0.381], ["Ga", 0.3333, 0.6667, 0.381], ["Ga", 0.3333, 0.1667, 0.381], ["Ga", 0.5, 0.5, 0.381], ["Ga", 0.6667, 0.8333, 0.381], ["Ga", 0.5, 0.0, 0.381], ["Ga", 0.6667, 0.3333, 0.381], ["Ga", 0.8333, 0.6667, 0.381], ["Ga", 0.8333, 0.1667, 0.381], ["N", 0.1667, 0.6667, 0.3672], ["N", 0.3333, 1.0, 0.3672], ["N", 0.1667, 0.1667, 0.3672], ["N", 0.3333, 0.5, 0.3672], ["N", 0.5, 0.8333, 0.3672], ["N", 0.5, 0.3333, 0.3672], ["N", 0.6667, 0.6667, 0.3672], ["N", 0.8333, 1.0, 0.3672], ["N", 0.6667, 0.1667, 0.3672], ["N", 0.8333, 0.5, 0.3672], ["N", 0.0, 0.8333, 0.3672], ["N", 1.0, 0.3333, 0.3672], ["H", 0.3333, 1.0, 0.3452], ["H", 0.1667, 0.1667, 0.3452], ["H", 0.3333, 0.5, 0.3452], ["H", 0.5, 0.8333, 0.3452], ["H", 0.6667, 0.6667, 0.3452], ["H", 0.6667, 0.1667, 0.3452], ["H", 0.8333, 0.5, 0.3452], ["H", 0.0, 0.8333, 0.3452], ["H", 1.0, 0.3333, 0.3452], ["Ga", 0.9999, 0.5091, 0.9968], ["Ga", 0.1635, 0.8313, 0.998], ["Ga", 0.0009, 0.9972, 0.9984], ["Ga", 0.1633, 0.3357, 0.0068], ["Ga", 0.324, 0.6594, 0.9994], ["Ga", 0.3376, 0.1733, 0.0087], ["Ga", 0.487, 0.4881, 0.9983], ["Ga", 0.6599, 0.8337, 0.9987], ["Ga", 0.4974, 0.0041, 0.9998], ["Ga", 0.674, 0.3349, 0.9995], ["Ga", 0.826, 0.6658, 0.998], ["Ga", 0.8417, 0.1704, 0.998], ["N", 0.1649, 0.6688, 0.0139], ["N", 0.3295, 0.0012, 0.0145], ["N", 0.1656, 0.1681, 0.0144], ["N", 0.3317, 0.4988, 0.0154], ["N", 0.4918, 0.833, 0.0129], ["N", 0.5076, 0.3354, 0.0152], ["N", 0.6549, 0.6622, 0.0121], ["N", 0.8344, 0.9991, 0.0128], ["N", 0.6706, 0.1655, 0.0129], ["N", 0.8328, 0.5035, 0.0136], ["N", 0.9966, 0.8309, 0.0131], ["N", 0.9997, 0.341, 0.0142], ["Ga", 0.1658, 0.6665, 0.0553], ["Ga", 0.3324, 0.9971, 0.0566], ["Ga", 0.1642, 0.1653, 0.0575], ["Ga", 0.3351, 0.5019, 0.0569], ["Ga", 0.4989, 0.833, 0.0551], ["Ga", 0.5041, 0.3365, 0.057], ["Ga", 0.6657, 0.6665, 0.0546], ["Ga", 0.8331, 0.9997, 0.0549], ["Ga", 0.6676, 0.1666, 0.0552], ["Ga", 0.8341, 0.5015, 0.0551], ["Ga", 0.9992, 0.8321, 0.055], ["Ga", 0.9977, 0.335, 0.0563], ["N", 0.0, 0.5, 0.0698], ["N", 0.1667, 0.8333, 0.0698], ["N", 0.0, 0.0, 0.0698], ["N", 0.1667, 0.3333, 0.0698], ["N", 0.3333, 0.6667, 0.0698], ["N", 0.3333, 0.1667, 0.0698], ["N", 0.5, 0.5, 0.0698], ["N", 0.6667, 0.8333, 0.0698], ["N", 0.5, 0.0, 0.0698], ["N", 0.6667, 0.3333, 0.0698], ["N", 0.8333, 0.6667, 0.0698], ["N", 0.8333, 0.1667, 0.0698], ["Ga", 0.0, 0.5, 0.112], ["Ga", 0.1667, 0.8333, 0.112], ["Ga", 0.0, 0.0, 0.112], ["Ga", 0.1667, 0.3333, 0.112], ["Ga", 0.3333, 0.6667, 0.112], ["Ga", 0.3333, 0.1667, 0.112], ["Ga", 0.5, 0.5, 0.112], ["Ga", 0.6667, 0.8333, 0.112], ["Ga", 0.5, 0.0, 0.112], ["Ga", 0.6667, 0.3333, 0.112], ["Ga", 0.8333, 0.6667, 0.112], ["Ga", 0.8333, 0.1667, 0.112], ["N", 0.1667, 0.6667, 0.1258], ["N", 0.3333, 1.0, 0.1258], ["N", 0.1667, 0.1667, 0.1258], ["N", 0.3333, 0.5, 0.1258], ["N", 0.5, 0.8333, 0.1258], ["N", 0.5, 0.3333, 0.1258], ["N", 0.6667, 0.6667, 0.1258], ["N", 0.8333, 1.0, 0.1258], ["N", 0.6667, 0.1667, 0.1258], ["N", 0.8333, 0.5, 0.1258], ["N", 0.0, 0.8333, 0.1258], ["N", 1.0, 0.3333, 0.1258], ["Ga", 0.1667, 0.6667, 0.168], ["Ga", 0.3333, 1.0, 0.168], ["Ga", 0.1667, 0.1667, 0.168], ["Ga", 0.3333, 0.5, 0.168], ["Ga", 0.5, 0.8333, 0.168], ["Ga", 0.5, 0.3333, 0.168], ["Ga", 0.6667, 0.6667, 0.168], ["Ga", 0.8333, 1.0, 0.168], ["Ga", 0.6667, 0.1667, 0.168], ["Ga", 0.8333, 0.5, 0.168], ["Ga", 0.0, 0.8333, 0.168], ["Ga", 1.0, 0.3333, 0.168], ["N", 0.0, 0.5, 0.1818], ["N", 0.1667, 0.8333, 0.1818], ["N", 0.0, 0.0, 0.1818], ["N", 0.1667, 0.3333, 0.1818], ["N", 0.3333, 0.6667, 0.1818], ["N", 0.3333, 0.1667, 0.1818], ["N", 0.5, 0.5, 0.1818], ["N", 0.6667, 0.8333, 0.1818], ["N", 0.5, 0.0, 0.1818], ["N", 0.6667, 0.3333, 0.1818], ["N", 0.8333, 0.6667, 0.1818], ["N", 0.8333, 0.1667, 0.1818], ["Ga", 0.0, 0.5, 0.224], ["Ga", 0.1667, 0.8333, 0.224], ["Ga", 0.0, 0.0, 0.224], ["Ga", 0.1667, 0.3333, 0.224], ["Ga", 0.3333, 0.6667, 0.224], ["Ga", 0.3333, 0.1667, 0.224], ["Ga", 0.5, 0.5, 0.224], ["Ga", 0.6667, 0.8333, 0.224], ["Ga", 0.5, 0.0, 0.224], ["Ga", 0.6667, 0.3333, 0.224], ["Ga", 0.8333, 0.6667, 0.224], ["Ga", 0.8333, 0.1667, 0.224], ["N", 0.1667, 0.6667, 0.2378], ["N", 0.3333, 1.0, 0.2378], ["N", 0.1667, 0.1667, 0.2378], ["N", 0.3333, 0.5, 0.2378], ["N", 0.5, 0.8333, 0.2378], ["N", 0.5, 0.3333, 0.2378], ["N", 0.6667, 0.6667, 0.2378], ["N", 0.8333, 1.0, 0.2378], ["N", 0.6667, 0.1667, 0.2378], ["N", 0.8333, 0.5, 0.2378], ["N", 0.0, 0.8333, 0.2378], ["N", 1.0, 0.3333, 0.2378], ["H", 0.3333, 1.0, 0.2598], ["H", 0.1667, 0.1667, 0.2598], ["H", 0.3333, 0.5, 0.2598], ["H", 0.5, 0.8333, 0.2598], ["H", 0.6667, 0.6667, 0.2598], ["H", 0.6667, 0.1667, 0.2598], ["H", 0.8333, 0.5, 0.2598], ["H", 0.0, 0.8333, 0.2598], ["H", 1.0, 0.3333, 0.2598], ["O", 0.6011, 0.8801, 0.8297], ["O", 0.6866, 0.1235, 0.9163], ["Pr", 0.5372, 0.8977, 0.68], ["O", 0.2862, 0.7847, 0.706], ["Pr", 0.1131, 0.101, 0.8012], ["O", 0.8948, 0.789, 0.7769], ["O", 0.4672, 0.0223, 0.9608], ["O", 0.5148, 0.0226, 0.6414], ["O", 0.1625, 0.4116, 0.801], ["O", 0.8207, 0.519, 0.801], ["O", 0.9019, 0.0071, 0.8283], ["Pr", 0.6446, 0.2575, 0.8019], ["O", 0.0386, 0.6334, 0.8502], ["O", 0.805, 0.6701, 0.9591], ["Pr", 0.275, 0.4371, 0.9254], ["Pr", 0.4051, 0.4506, 0.8094], ["O", 0.4138, 0.6762, 0.7814], ["Pr", 0.6868, 0.0804, 0.8662], ["O", 0.6434, 0.3423, 0.646], ["Pr", 0.6229, 0.4938, 0.9297], ["O", 0.4748, 0.6636, 0.6936], ["O", 0.168, 0.8626, 0.7559], ["Ga", 0.2461, 0.3032, 0.7436], ["O", 0.6601, 0.5127, 0.7039], ["O", 0.0867, 0.5862, 0.7632], ["O", 0.3462, 0.714, 0.6453], ["Ga", 0.839, 0.9531, 0.6607], ["O", 0.2479, 0.4745, 0.7397], ["O", 0.2759, 0.7523, 0.8183], ["Ga", 0.2228, 0.5499, 0.7746], ["O", 0.8028, 0.9189, 0.6986], ["Ga", 0.7425, 0.6197, 0.7882], ["Pr", 0.5461, 0.7077, 0.7405], ["Ga", 0.9087, 0.2798, 0.6683], ["O", 0.8282, 0.5075, 0.906], ["O", 0.3512, 0.5414, 0.8511], ["Pr", 0.3935, 0.0287, 0.7397], ["Pr", 0.4481, 0.8125, 0.9351], ["O", 0.4831, 0.2314, 0.917], ["Pr", 0.2854, 0.876, 0.8603], ["O", 0.9957, 0.5297, 0.9585], ["Pr", 0.1115, 0.4676, 0.8487], ["O", 0.4815, 0.0937, 0.8505], ["O", 0.4717, 0.8515, 0.8859], ["Pr", 0.2584, 0.076, 0.9375], ["O", 0.3044, 0.6151, 0.9613], ["O", 0.1392, 0.9387, 0.8295], ["O", 0.4564, 0.0695, 0.6919], ["Ga", 0.7495, 0.8702, 0.8105], ["O", 0.5607, 0.2605, 0.7525], ["O", 0.6829, 0.3337, 0.96], ["O", 0.8019, 0.2915, 0.6962], ["Pr", 0.9701, 0.9141, 0.7321], ["Pr", 0.4168, 0.2561, 0.8679], ["Ga", 0.6707, 0.0262, 0.7621], ["O", 0.2305, 0.2364, 0.8384], ["O", 0.7947, 0.3074, 0.8463], ["Pr", 0.5549, 0.6913, 0.8696], ["O", 0.3158, 0.265, 0.7754], ["O", 0.2197, 0.2139, 0.9045], ["O", 0.043, 0.5372, 0.708], ["Pr", 0.5605, 0.5571, 0.6651], ["O", 0.647, 0.8658, 0.9604], ["O", 0.1772, 0.8474, 0.9592], ["Pr", 0.2283, 0.552, 0.682], ["O", 0.4172, 0.399, 0.9633], ["Pr", 0.9037, 0.3571, 0.9244], ["O", 0.0137, 0.0068, 0.646], ["Pr", 0.9885, 0.7258, 0.9269], ["O", 0.3777, 0.3423, 0.7135], ["O", 0.5127, 0.0001, 0.7845], ["O", 0.7776, 0.6407, 0.6456], ["Pr", 0.0594, 0.7307, 0.8008], ["Ga", 0.4518, 0.833, 0.8048], ["Pr", 0.8637, 0.5345, 0.6792], ["O", 0.5887, 0.5383, 0.7632], ["O", 0.2906, 0.4, 0.6439], ["Ga", 0.551, 0.3979, 0.7339], ["O", 0.8771, 0.8378, 0.9012], ["Ga", 0.5845, 0.1736, 0.9382], ["O", 0.989, 0.4477, 0.6468], ["Pr", 0.1987, 0.2031, 0.6771], ["O", 0.8321, 0.1208, 0.6458], ["O", 0.719, 0.893, 0.7716], ["Pr", 0.8469, 0.996, 0.933], ["Pr", 0.7873, 0.5109, 0.8554], ["O", 0.896, 0.1134, 0.8893], ["O", 0.6673, 0.8245, 0.6444], ["O", 0.1112, 0.4573, 0.899], ["Pr", 0.2046, 0.8928, 0.674], ["O", 0.5841, 0.4903, 0.8803], ["O", 0.4887, 0.6254, 0.917], ["Pr", 0.0382, 0.0275, 0.8721], ["O", 0.6787, 0.6799, 0.8202], ["O", 0.7946, 0.2049, 0.7696], ["Ga", 0.1182, 0.706, 0.7301], ["O", 0.5617, 0.9348, 0.7306], ["O", 0.002, 0.7499, 0.7052], ["Ga", 0.5135, 0.1715, 0.6596], ["O", 0.1854, 0.0365, 0.7077], ["O", 0.0598, 0.1635, 0.745], ["O", 0.5513, 0.372, 0.8264], ["O", 0.0728, 0.739, 0.6394], ["O", 0.3367, 0.1427, 0.6455], ["O", 0.9037, 0.2025, 0.9609], ["Pr", 0.9639, 0.3283, 0.7356], ["O", 0.0389, 0.0198, 0.9598], ["O", 0.1806, 0.9305, 0.8986], ["O", 0.0617, 0.2987, 0.6885]]}, "definitions": "The barrier for holes is the channel's valence edge less the insulator's, and that for electrons is the insulator's conduction edge less the channel's. By our own rule, the glass's valence edge passes over one filled level for every 20 anions, which in oxides usually puts it 0.2 to 0.7 eV under the highest, and with nitrogen can put it further. Its conduction edge passes over up to as many empty levels that are spread over fewer than ten atoms.", "run_times": ["r²SCAN and HSE06 on the channel's crystal in our DFT code (4 atoms): 11 s on 16 vCPUs (Intel Xeon).", "melt, quench and vibrations of the glass with PET-MAD, 6 runs (100 atoms): 1,234 to 2,004 s each on 4 vCPUs (AMD EPYC, Intel Xeon).", "r²SCAN relaxation of the glass in our DFT code, 6 runs (100 atoms): 270 to 1,003 s each on 16 vCPUs (AMD EPYC, Intel Xeon).", "levels of the glass in our DFT code, once with HSE06 and twice with dielectric-dependent PBE0, 6 runs (100 atoms): 258 to 734 s each on 16 vCPUs (AMD EPYC, Intel Xeon).", "melt and quench of the insulator on the channel with PET-MAD, 10 runs (277 atoms): 893 to 1,693 s each on 16 vCPUs (AMD EPYC, Intel Xeon).", "r²SCAN relaxation of the stack in our DFT code, 10 runs (367 atoms): 499 to 2,370 s each on 16 vCPUs (AMD EPYC, Intel Xeon)."]}